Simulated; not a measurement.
{"formula": "BaPdN", "space_group": "P4_2/mmc", "property": "optical response and colour of a metal", "method": {"name": "r²SCAN", "program": "dft", "known_error": "In our tests on 21 metals, its reflectance near 633 nm missed the measured one by 4 percentage points in the median, but by 19 to 28 in copper, TiN and AuAl₂, and in an earlier test by 38 in VN."}, "notes": ["The spectrum is that of independent particles, without local fields or spin–orbit coupling. The free electrons' damping isn't calculated, but taken as 0.1 eV. The transitions between bands are smeared by 0.1 eV, and their lifetimes, which would smooth peaks and dips, are left out.", "A reflectance is a flat surface's at normal incidence, and the colour is that of its mirror reflection in daylight. They and ε are means over polarisations. The film is free-standing and has that mean ε, and the sunlight is AM1.5G. The sphere is far smaller than the wavelength, and a value for a range is a mean over photon energy. The dip is the lowest clear local minimum from 390 to 750 nm, and its place is only rough.", "The lowest plasmon is taken as the first energy at which ε₁ rises through zero with an ε₂ under 2, or under 5 if that zero is sharp. The strongest peak of energy loss can lie far higher. Over 8 eV ε₁ often grazes zero, so the plasmon can be many eV wide, and another zero could have counted. Its energy hasn't been tested against measurement."], "structure": {"cell": {"a": 3.917, "c": 8.208}, "sites": [["Ba", "2e", 0, 0, 0.25], ["Pd", "2b", 0.5, 0.5, 0], ["N", "2c", 0, 0.5, 0]], "relaxed_in": "r²SCAN", "starting_structure": "a calculated one from the Alexandria database"}, "values": {"unscreened_plasma_energy_of_free_electrons_eV": 3.81, "least_unscreened_plasma_energy_over_polarisations_eV": 1.0, "polarisation_of_plasmon_and_onset": "across c", "lowest_plasmon_eV": 20.39, "interband_onset_eV": null, "reflectance_percent": {"450 nm": 20, "550 nm": 19, "633 nm": 24, "650 nm": 25}, "permittivity_at_633_nm": {"ε1": 2.7, "ε2": 3.5}, "dip_in_reflectance": {"wavelength_nm": 510, "reflectance_percent": 19}, "interband_ε2": {"0.5 eV": 18, "0.75 eV": 12, "1 eV": 4.8, "1.25 eV": 2.6, "1.5 eV": 2.5, "2 eV": 3.3, "3 eV": 4.2, "5 eV": 4.7}, "colour_CIELAB": {"L*": 52, "a*": 5, "b*": -1, "C*": 5}, "sunlight_absorbed_by_an_opaque_piece_percent": 58, "daylight_through_a_10_nm_film_percent": 68, "width_of_hyperbolic_range_eV": 0.77, "absorption_of_a_small_sphere_in_water_um2_per_um3": {"400 to 700 nm": 15, "700 to 1350 nm": 18}, "mean_interband_ε2_from_800_to_2500_nm": 7.1}, "ground_state": {"method": "r²SCAN", "program": "dft", "energy_above_hull_meV_per_atom": 125, "magnetic_order": "none"}, "notes_on_the_results": {"notes": ["The free electrons' plasma energy is 3.81 eV (4.6 across c and 1.0 along c). The plasmon is given for light polarised across c, where the crystal conducts best. That polarisation's ε₁ first rises through zero at 1.91 eV, but with an ε₂ of 3.1 that is too damped to count as a plasmon. With such a loss a zero counts only if its width is under a fifth of its energy, and this one's width is 1.45 eV. The lowest zero that is sharp, or has little loss, is the plasmon at 20.39 eV.", "Up to 8 eV, the mean ε₂ of the transitions between bands has local peaks of 9.0 at 3.4 eV and 4.2 at 6.8 eV. For light polarised across c, the ε₂ of the transitions between bands is already over 1 at 0.3 eV, the lowest energy that is looked at, so no onset is given. A clear window, in which it stays under 1 just above the plasmon, is looked for only where the plasmon lies under 5 eV.", "At 633 nm, depending on the polarisation, it reflects 23% across c and 27% along c, a contrast of 4 points.", "Between 0.5 and 5 eV, a small sphere of it in water absorbs with its most prominent peak at 1.58 eV, where its cross-section for each volume is 49 μm² per μm³ and ε is −3.4 + 2.4i for the polarisation that absorbs most. By 5 eV that cross-section has risen further, to 62. The sphere's plasmon needs ε₁ near −3.5 and a small ε₂.", "From 0.87 eV to 1.64 eV the crystal is hyperbolic: ε₁ is negative for one polarisation and positive for another, and in both larger in size than ε₂. The loss matters least at 1.20 eV, where ε is −13 + 3.8i across c and 7.4 + 3.2i along c. Its lower end is set by the positive ε₁, and just beyond it ε is 5.2 + 5.2i along c. Its upper end is set by the negative ε₁, and just beyond it ε is −2.3 + 2.4i across c."]}, "run_times": {"this_property": ["r²SCAN single point with independent-particle optics (6 atoms, 486 k-points, 91 bands, k·p interpolation between the k-points): 88 s on 4 vCPUs (Intel Xeon)."]}}